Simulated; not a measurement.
{"formula": "Sc3Fe", "space_group": "Immm", "property": "magnetic ordering temperature, exchange couplings and magnons", "method": {"name": "r²SCAN linear response, with a classical Monte Carlo", "program": "The DFT code and UppASD 6.0.2"}, "notes": ["The spins are turned slightly, with all the electrons free to relax, and the energy is mapped on E = −Σ J e·e over pairs of unit vectors, so a positive J favours parallel spins.", "The response is on a k-mesh of 525 points, with 92 empty bands and a smearing of 0.1 eV.", "The model leaves out anisotropy, which can hold a collinear order against a small gain.", "The Curie–Weiss temperature is much rougher than an ordering temperature, and can have the wrong sign where couplings compete.", "A coupling's neighbours are the number of such pairs that an atom of its first site has, on average.", "An element's sites are numbered as they come in the structure.", "The remaining notes are on the crystal's structure and ground state.", "r²SCAN puts the magnetic metals Cr, Fe and Co too low in energy beside many of their compounds, so one that has been made can seem unstable, most of all where that element is among its competing phases.", "r²SCAN can give a metal moments that are too large, or that the real one lacks, and can choose the wrong order."], "caution": "Some of these results are doubtful; see the notes after them.", "structure": {"cell": {"a": 3.286, "b": 5.006, "c": 9.978}, "sites": [["Sc", "2a", 0, 0, 0], ["Sc", "4j", 0.5, 0, 0.2963], ["Fe", "2c", 0.5, 0.5, 0]], "relaxed_in": "r²SCAN", "starting_structure": "a calculated one from the Alexandria database"}, "values": {"neel_temperature_K": 232, "mean_field_temperature_K": 646, "curie_weiss_temperature_K": 545, "model_keeps_the_order": false, "magnon_bandwidth_meV": null, "mean_spins_within_spheres_μB": {"Fe": 2.02}, "chief_couplings": [{"pair": "Fe–Fe", "distance_Å": 3.29, "neighbours": 2, "spins": "parallel", "J_meV": 64.3}, {"pair": "Fe–Fe", "distance_Å": 5.01, "neighbours": 2, "spins": "opposed", "J_meV": -5.3}, {"pair": "Fe–Fe", "distance_Å": 5.82, "neighbours": 4, "spins": "parallel", "J_meV": 2.2}, {"pair": "Fe–Fe", "distance_Å": 5.82, "neighbours": 4, "spins": "opposed", "J_meV": 0.7}, {"pair": "Fe–Fe", "distance_Å": 6.57, "neighbours": 2, "spins": "parallel", "J_meV": 9.7}, {"pair": "Fe–Fe", "distance_Å": 7.45, "neighbours": 4, "spins": "opposed", "J_meV": -1.9}, {"pair": "Fe–Fe", "distance_Å": 7.45, "neighbours": 4, "spins": "parallel", "J_meV": -0.3}]}, "ground_state": {"method": "r²SCAN", "program": "dft", "energy_above_hull_meV_per_atom": 123, "magnetic_order": "antiferromagnetic"}, "notes_on_the_results": {"notes": ["With all its spins parallel, the crystal lies 36 meV per spin above this order in r²SCAN, which is far more than in the model. So its spins don't follow the model, and none of these values can be relied on.", "In this calculation it is a metal. The moment on Sc2 (0.34 μB) counts as induced, and not as a spin.", "All of one atom's couplings add up to: Fe +179 meV. In such a sum each counts as positive where it favours this order. The model fades them out between 7 and 14 Å, and each sum is of the faded ones, though the chief couplings are given whole. Pairs that the crystal's symmetry relates have different couplings in this order, which no Heisenberg model on a rigid lattice would give. One cause may be that the order strains the cell, so that the pairs' lengths differ from those listed by up to 0.03 Å. The couplings are therefore averaged for all but the magnons, and then add up to: Fe +165 meV. In the model, parallel spins lie 12 meV per spin above this order, with the structure held.", "Cooled in UppASD, the model ends in a spiral or canted state, 0.74 meV per spin below this order. That gain is 0.9% of the cooled state's energy. In that state the Fe–Fe pairs at 5.82 Å that are opposed in this order have a mean cosine of +0.21, and the Fe–Fe pairs at 7.45 Å that are opposed in this order have a mean cosine of +0.21.", "In a classical Monte Carlo (UppASD) the cooled state orders at 232 K, against 646 K in mean field. That state isn't the collinear order that was calculated, but is nearly level with it and has no net moment either, so its temperatures are taken for the crystal's. In one direction its order has next to no stiffness, since its layers or chains are hardly coupled or since couplings cancel, and a lone layer or chain of such spins never quite orders. So the Monte Carlo's figure is only an estimate: the temperature at which the order spreads across the finite sample that was simulated, or across one of its layers. Whether and where the real crystal orders would depend on its anisotropy and on quantum fluctuations, which are left out.", "The remaining notes are on the crystal's structure and ground state.", "Another structure of this formula, one built by analogy in space group Pnma, lies 27 meV per atom below the crystal.", "In its magnetic order, a distortion strains the crystal by up to 0.7% and shifts atoms by up to 0.02 Å, which is averaged out in the structure that is given."]}, "run_times": {"this_property": ["r²SCAN single point (8 atoms, 108 k-points, spin-polarised, light settings): 26 s on 4 vCPUs (Intel Xeon).", "r²SCAN single point with exchange couplings (8 atoms, 525 k-points, spin-polarised): 29 min on 16 vCPUs (Intel Xeon).", "UppASD, classical Heisenberg Monte Carlo temperature scan with the model's ground state and spin waves (2 spins and 126 couplings per cell, supercells of some thousands of spins): 1.8 min on 16 vCPUs (AMD EPYC).", "Together these used 8.3 vCPU-hours."]}}